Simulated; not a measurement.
{"formula": "CdF2", "space_group": "Fm-3m", "property": "relaxed structure and formation energy", "method": {"name": "r²SCAN", "program": "our DFT code", "known_error": "On oxides and halides in our tests, it missed measured formation enthalpies by 0.07 eV per atom and volumes by 1% on average. Its competing phases and elements may have used any of our builds. Put on one zero, their energies agreed within 0.13 meV per atom in nine of ten, but about one magnetic run in fifty ended in another state."}, "notes": ["A learned potential took the relaxation's first steps, and DFT finished it. No distortion of lower symmetry was looked for, except any that an order of spins or orbitals brings, so the crystal may be unstable against one.", "The hull is built from a list of measured and predicted phases of these elements, in the same method. Most of those were relaxed by a learned potential and then loosely by DFT, which in a few left the potential's cell as it was.", "The formation energy is relative to hcp Cd and F₂ molecules.", "The gap of a halide in r²SCAN is typically 25 to 35% too narrow, by our tests."], "structure": {"cell": {"a": 5.389}, "sites": [["Cd", "4a", 0, 0, 0], ["F", "8c", 0.25, 0.25, 0.25]], "relaxed_in": "r²SCAN", "before_relaxation": {"source": "a measured one from the Crystallography Open Database", "space_group": "Fm-3m", "cell": {"a": 5.388}, "sites": [["Cd", "4a", 0, 0, 0], ["F", "8c", 0.25, 0.25, 0.25]]}}, "values": {"formation_energy_eV_per_atom": -2.495, "energy_above_hull_meV_per_atom": 0, "cohesive_energy_eV_per_atom": 3.44, "band_gap_eV": 3.79, "gap_is_direct": false, "least_direct_gap_eV": 4.31, "density_g_per_cm3": 6.39, "volume_Å3_per_atom": 13.04, "magnetic_order": "none", "dimensions_of_bonding": 3, "is_polar": false, "nearest_neighbours_Å": {"Cd–F": 2.33}, "neighbours": {"Cd": "8 F at 2.33 Å [CdF₈ cube]", "F": "4 Cd at 2.33 Å"}, "shortest_distances_of_other_pairs_Å": {"Cd–Cd": 3.81}, "lowest_mixture_of_other_formulas": [{"formula": "Cd3F4", "space_group": "Cmmm", "share_of_atoms": 0.778, "formation_energy_eV_per_atom": -2.089, "structure_is_from": "Alexandria"}, {"formula": "F2", "space_group": "C2/c", "share_of_atoms": 0.222, "formation_energy_eV_per_atom": -0.048, "structure_is_from": "the Materials Project"}], "energy_above_that_mixture_meV_per_atom": -860}, "measured": ["Measured at an unlisted temperature: a = 5.388 Å (Wyckoff, Crystal Structures, volume 1, 1963; COD 9009006). The relaxed volume is 0.1% larger.", "The measured enthalpy of formation is −2.42 eV per atom, at 298 K, taken here to be of the form with space group Fm-3m (quoted by Stevanović et al., Physical Review B, 2012).", "The measured band gap is 7.8 eV, an indirect gap, at an unstated temperature, taken here to be of the form with space group Fm-3m (quoted by Cadelano and Cappellini, arXiv:1107.5962, 2011).", "The measured least direct gap is 8.4 eV, at an unstated temperature (quoted by Cappellini et al., arXiv:1302.2571, 2013).", "Another published value of the least direct gap is 8.7 eV, at an unstated temperature, where another measurement gave 8.4 eV (quoted by Cappellini et al., arXiv:1302.2571, 2013).", "The measured hardness is 1.53 GPa, a Vickers hardness, on the (111) face, on a single crystal (quoted by Buchinskaya et al., Crystallography Reports, 2025).", "The measured melting point is 1348 K (quoted by Popov et al., 2010).", "The measured thermal conductivity of the lattice is 4.4 W/(m K), at 300 K, by steady-state longitudinal heat flow, on a single crystal (Popov et al., 2010).", "The measured highest Raman-active phonon that isn't an LO mode is 315 cm⁻¹, by Raman scattering, on a crystal (Krishnamurthy and Soots, Canadian Journal of Physics, 1970).", "The measured static permittivity is 8 ± 0.8, from 70 to 300 K, by low-frequency impedance measurements, on an undoped crystal (Ritus et al., arXiv:cond-mat/0110535, 2001).", "The measured electronic permittivity is about 2.4 (quoted by Cappellini et al., arXiv:1302.2571, 2013).", "The measured refractive index is 1.573, for light of 632.8 nm, on a single crystal (quoted by Buchinskaya et al., Crystallography Reports, 2025).", "The measured isotropic chemical shift of its F atoms is −190.7 ppm, relative to CFCl₃, by magic-angle-spinning NMR (quoted by Sadoc et al., arXiv:1105.1645, 2011).", "The measured activation energy for migration of its F atoms is 0.44 eV, for the motion of fluorine vacancies, from room temperature to 773 K, from the ionic conductivity (Tan and Kramp, The Journal of Chemical Physics, 1970).", "The measured elastic constants are C₁₁ = 182.7 GPa, C₁₂ = 66.7 GPa and C₄₄ = 21.8 GPa (quoted by Popov et al., 2010).", "A measured enthalpy of formation is usually for about 298 K, and from the elements in their standard states. It includes zero-point motion and the heat that the compound and its elements take up from 0 K, which a calculated formation energy leaves out.", "A measured gap includes the effects of vibrations and of spin–orbit coupling, which usually narrow it, and an optical one is lower again by the exciton's binding. Where the gap is indirect, a value that isn't said to be direct or indirect may be the lowest direct gap.", "Measured: band gap 8.0 eV (approximate).", "Measured: cohesive energy 3.32 eV per atom (heats of formation).", "Measured: cohesive energy 229.8 kcal/mol.", "Measured: density 6.33 g/cm³ (298 K).", "Measured: density 6.382 g/cm³ (293 K).", "Measured: formation enthalpy -689.7 kJ/mol, or -2.383 eV/atom (fluorite (C1), 298 K).", "Measured: formation enthalpy -700.4 kJ/mol (C1 (fluorite), 298.15 K).", "Measured: formation enthalpy -700 kJ/mol (298 K, thermochemical tables).", "Measured: optical gap 8.0 eV (reflection spectroscopy).", "Measured: smallest direct gap 8.4 eV.", "Measured: volume 13.03 Å³/atom (diffraction)."], "notes_on_the_results": {"notes": ["Through its 8 F, Cd shares edges with 12 Cd.", "Only estimates put some other structures of this formula higher, so one may still be lower. They rest on stored DFT results in our DFT code's r²SCAN+rVV10 and VASP's r²SCAN+D4, shifted by a fit to the scale of our DFT code's r²SCAN. Only the shift depends on structures that a learned potential relaxed. The nearest are in space groups Pnma and P4_2/mnm, and are estimated to lie about 20 and 55 meV per atom higher.", "The relaxed crystal is itself among the listed phases, one from the Materials Project, and the Materials Project or the COD lists a sample in its space group.", "No moments survive from a start with parallel spins.", "The band gap is indirect, from W to Γ. The least direct gap lies at Γ."]}, "run_times": {"relaxation_and_ground_state": ["Our DFT code, r²SCAN single point, 2 runs (3 atoms): 4 s (1,024 k-points) and 5 s (6×6×6 k-mesh, spin-polarised) on 4 vCPUs (AMD EPYC).", "Our DFT code, r²SCAN relaxation (3 atoms, 6×6×6 k-mesh, 4 steps): 5 s on 4 vCPUs (AMD EPYC).", "Our DFT code, r²SCAN single point with band energies, 2 runs (3 atoms, 6×6×6 k-mesh): 4 s (bands at 68 k-points) and 4 s (bands at 15 k-points) on 4 vCPUs (AMD EPYC).", "Together these used 88 vCPU-seconds."]}}